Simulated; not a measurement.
{"formula": "La2Ru3Ge5", "space_group": "Ibam", "property": "phonon-limited electrical resistivity", "method": {"name": "An attempt at harmonic phonons and their coupling to the electrons by linear response in r²SCAN, without spin–orbit coupling", "program": "dft", "known_error": "In our tests, several metals that have been made had an imaginary phonon in PBEsol, and of the 48 that didn't, three had one in r²SCAN."}, "caution": "The crystal's structure or ground state is in some doubt; see the notes after the results.", "structure": {"cell": {"a": 10.03, "b": 12.557, "c": 5.929}, "sites": [["La", "8j", 0.2308, 0.3643, 0], ["Ru", "4a", 0, 0, 0.25], ["Ru", "8j", 0.0946, 0.6451, 0], ["Ge", "4b", 0.5, 0, 0.25], ["Ge", "8g", 0, 0.2117, 0.25], ["Ge", "8j", 0.1669, 0.0925, 0]], "relaxed_in": "r²SCAN", "starting_structure": "a calculated one from the Materials Project"}, "values": {"resistivity_300K_microohm_cm": null}, "ground_state": {"method": "r²SCAN", "program": "dft", "energy_above_hull_meV_per_atom": 14, "magnetic_order": "none"}, "notes_on_the_results": {"notes": ["No value is given. In r²SCAN it has an imaginary harmonic phonon, of 7.6i meV at q = (0, 1, 0) in the reciprocal axes of the cell that is given. The crystal may distort, or be held by its atoms' own motion, or the functional may be wrong. In that phonon, Ru has 76% of the atoms' mean square displacement and Ge 23%. That displacement is 81% along c and 19% along b. Of the mean square motion between Ru and its nearest neighbours (Ge), 13% is along the bonds and the rest across them.", "The remaining notes are on the crystal's structure and ground state.", "Learned potentials relaxed some other structures of this formula and put them higher, and DFT didn't calculate them, so one may still be lower."]}, "run_times": {"this_property": ["r²SCAN single point (20 atoms, 32 k-points): 14 s on 4 vCPUs (Intel Xeon).", "r²SCAN single point (20 atoms, 288 k-points): 14 s on 16 vCPUs (AMD EPYC).", "r²SCAN relaxation (20 atoms, 135 k-points, 2 steps): 20 s on 16 vCPUs (Intel Xeon).", "r²SCAN DFPT electron–phonon coupling with its ground state, Boltzmann resistivity and Eliashberg equations, stopped early after an imaginary phonon (20 atoms, 108 k-points, 4-point q-mesh): 8.7 min on 60 vCPUs (Intel Xeon).", "Together these used 8.9 vCPU-hours."]}}